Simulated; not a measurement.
{"formula": "Ca2HfTiN4", "space_group": "P2/m", "property": "relaxed structure and formation energy", "method": {"name": "r²SCAN", "program": "dft", "known_error": "On compounds other than oxides and halides in our tests, it missed measured formation enthalpies by 0.06 eV per atom and volumes by 1.6% on average. Its competing phases and elements may have used any of our builds. Put on one zero, their energies agreed within 0.13 meV per atom in nine of ten, but about one magnetic run in fifty ended in another state."}, "notes": ["A learned potential took the relaxation's first steps, and DFT finished it. No distortion of lower symmetry was looked for, except any that an order of spins or orbitals brings, so the crystal may be unstable against one.", "The values with spin–orbit coupling rest on a further run, with no atom moved. All the others leave it out.", "The hull is built from a list of measured and predicted phases of these elements, in the same method. Most of those were relaxed by a learned potential and then loosely by DFT, which in a few left the potential's cell as it was.", "In our tests the cohesive energies of 22 transition metals missed by 0.4 eV per atom on average, and a compound carries its elements' errors in proportion.", "A label such as Ca1 counts that element's sites, in the structure's order.", "Through its 6 N, Ca1 shares edges with 6 Ca, 4 Hf and 2 Ti, and corners with 6 Ti. Through its 6 N, Ca2 shares edges with 6 Ca, 2 Hf and 4 Ti, and corners with 6 Hf. Through its 6 N, Hf shares edges with 6 Ca, 2 Hf and 4 Ti, and corners with 6 Ca. Through its 6 N, Ti shares edges with 6 Ca, 4 Hf and 2 Ti, and corners with 6 Ca.", "The formation energy is relative to fcc Ca, hcp Hf, ω-Ti (lower in r²SCAN than its usual form) and N₂ molecules.", "Our list of phases has no other structure of this formula, so none was compared."], "caution": "Some of these results are doubtful; see the notes after them.", "structure": {"cell": {"a": 5.544, "b": 3.209, "c": 5.821, "beta": 108.5}, "sites": [["Ca", "1a", 0, 0, 0], ["Ca", "1e", 0.5, 0.5, 0], ["Hf", "1f", 0, 0.5, 0.5], ["Ti", "1g", 0.5, 0, 0.5], ["N", "2m", 0.244, 0, 0.7109], ["N", "2n", 0.2705, 0.5, 0.2919]], "relaxed_in": "r²SCAN", "before_relaxation": {"source": "a calculated one from the Alexandria database", "space_group": "P2/m", "cell": {"a": 5.569, "b": 3.225, "c": 5.848, "beta": 108.49}, "sites": [["Ca", "1a", 0, 0, 0], ["Ca", "1e", 0.5, 0.5, 0], ["Hf", "1f", 0, 0.5, 0.5], ["Ti", "1g", 0.5, 0, 0.5], ["N", "2m", 0.2435, 0, 0.7107], ["N", "2n", 0.2701, 0.5, 0.2918]]}}, "values": {"formation_energy_eV_per_atom": -1.693, "energy_above_hull_meV_per_atom": 37, "cohesive_energy_eV_per_atom": 5.99, "band_gap_eV": 0.47, "gap_is_direct": true, "least_direct_gap_eV": 0.47, "density_g_per_cm3": 6.13, "volume_Å3_per_atom": 12.28, "magnetic_order": "none", "formation_energy_with_spin_orbit_eV_per_atom": -1.692, "band_gap_with_spin_orbit_eV": 0.45, "least_direct_gap_with_spin_orbit_eV": 0.45, "dimensions_of_bonding": 3, "is_polar": false, "nearest_neighbours_Å": {"Ti–N": 2.15, "Hf–N": 2.2, "Ca–N": 2.42}, "neighbours": {"Ca1": "6 N at 2.47 Å [CaN₆ octahedron, angles 81 to 99°]", "Ca2": "6 N (2 at 2.42 and 4 at 2.43 Å) [CaN₆ octahedron, angles 81 to 99°]", "Hf": "6 N (4 at 2.20 and 2 at 2.21 Å), 4 Ti at 3.20 Å and 2 Hf at 3.21 Å [HfN₆ octahedron, angles 84 to 96°]", "Ti": "6 N (2 at 2.15 and 4 at 2.16 Å), 4 Hf at 3.20 Å and 2 Ti at 3.21 Å [TiN₆ octahedron, angles 84 to 96°]", "N1": "1 Ti at 2.15 Å, 2 Hf at 2.20 Å and 3 Ca (2 at 2.43 and 1 at 2.47 Å)", "N2": "2 Ti at 2.16 Å, 1 Hf at 2.21 Å and 3 Ca (1 at 2.42 and 2 at 2.47 Å)"}, "shortest_distances_of_other_pairs_Å": {"Ca–Ca": 3.2, "Ca–Hf": 3.32, "Ca–Ti": 3.32}, "lowest_mixture_of_other_formulas": [{"formula": "CaHfN2", "space_group": "R-3m", "share_of_atoms": 0.5, "formation_energy_eV_per_atom": -1.818, "structure_is_from": "the Materials Project"}, {"formula": "CaTiN2", "space_group": "Pmmn", "share_of_atoms": 0.5, "formation_energy_eV_per_atom": -1.64}], "energy_above_that_mixture_meV_per_atom": 37}, "notes_on_the_results": {"notes": ["With a gap as narrow as this crystal's, r²SCAN can put the wrong valley lowest, as it does in Ge.", "No lower state came from starting with parallel or opposed spins.", "The band gap is direct, at Γ.", "In r²SCAN, a gap as narrow as this crystal's is often half the real one, or less."]}, "run_times": {"relaxation_and_ground_state": ["The learned potential PET-MAD, first guess at the structure, which DFT may not use (8 atoms): 10 s on 4 vCPUs (Intel Xeon).", "r²SCAN single point, 7 runs: from 6 s (8 atoms, 120 k-points, light settings) to 21 s (16 atoms, 64 k-points, spin-polarised, light settings) on 4 vCPUs (AMD EPYC), summing to 83 s.", "r²SCAN relaxation (8 atoms, 200 k-points, 5 steps): 8 s on 16 vCPUs (AMD EPYC).", "r²SCAN single point with band energies (8 atoms, 240 k-points, bands at 356 k-points): 11 s on 16 vCPUs (AMD EPYC).", "r²SCAN single point with band energies (8 atoms, 240 k-points, bands at 16 k-points): 10 s on 4 vCPUs (AMD EPYC).", "r²SCAN+SOC single point with band energies (8 atoms, 120 k-points, bands at 13 k-points): 9 s on 16 vCPUs (AMD EPYC).", "Together these used 14 vCPU-minutes."]}}